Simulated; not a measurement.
{"material": "amorphous Al₅₉Mg₄₁ oxide", "family": "silicate glasses and oxynitrides", "design": {"base": "Al", "second": "Mg", "second_percent": 41, "third": null, "third_percent": 0, "fourth": null, "fourth_percent": 0, "nitrogen": 0}, "nominal_atomic_percent": {"Al": 25.71, "Mg": 17.86, "O": 56.43}, "method": "One cell of this glass, which learned potentials quenched from the melt and DFT then relaxed. One cell's values scatter about the glass's. Springs kept the hot anions from pairing. So fast a quench leaves more disorder than a real glass has, and the composition may really crystallise or unmix. VASP then calculated the cells in r²SCAN+rVV10 at one k-point, without spin. A cell counts as relaxed if no force is over 0.15 eV/Å. A learned potential proposes how the ions follow a strain or a field, and directions in which it slides are pinned. That can leave one cell's modulus a fifth too high. The moduli are Voigt's averages, an upper bound. Neighbours are counted within 1.32 times the cation's usual distance to its three nearest anions, and their means are over the cations. The mean bond length averages each kind of bond's median. The formation energy is from the elements' crystals and molecules, whose runs had their own cutoff and k-meshes, with no correction. The electrons' responses are plain r²SCAN's. The spectrum is of independent electrons on a finer mesh, with the empty bands raised by HSE06's shift. Tauc's line is fitted where α is 30,000 to 200,000 per cm, and no gap is given where it ends well below the cells' lowest transitions. The index is at 633 nm, from ε∞ in a finite field, with that spectrum's dispersion.", "check_against_measurements": {"summary": "Against measurements on dense films and bulk glasses of oxides and oxynitrides, this method's mean error, and its root-mean-square error in a change, were: density 1% low and 5% (45 cases); Young's modulus 18% low and 21% (29 cases); index 1% high and 3% (34 cases); dielectric constant κ 3% low and 37% (76 cases); Tauc gap 13% low and 23% (31 cases, and 1 with no value). Over amorphous materials of all sorts, they were 1% high and 2% for 50 bond lengths, and 1% high and 13% for 53 coordination numbers. No formation energy or thermal conductivity was compared.", "properties": {"density": {"bar": "met", "least_change_taken_as_resolved": "12%"}, "Young's modulus": {"bar": "missed, with an error in a change of 21% (23% among films), against a bar of 11% and 64% for predicting no change", "least_change_taken_as_resolved": "26%"}, "refractive index": {"bar": "missed, with an error in a change of 4.1% among films, against a bar of 3.5% and 19% for predicting no change", "least_change_taken_as_resolved": "7%"}, "dielectric constant κ": {"bar": "missed, with an error in a change of 37% (45% among films), against a bar of 15% and 90% for predicting no change", "least_change_taken_as_resolved": "57%"}, "Tauc gap": {"bar": "missed, with an error in a change of 23%, against a bar of 9% and 39% for predicting no change", "least_change_taken_as_resolved": "26%"}, "mean bond length": {"bar": "missed, with an error in a change of 2.7% among films, against a bar of 2% and 22% for predicting no change", "least_change_taken_as_resolved": "4%"}, "mean coordination number": {"bar": "missed, with an error in a change of 13% (15% among films), against a bar of 10% and 69% for predicting no change", "least_change_taken_as_resolved": "17%"}}}, "atoms_in_the_cell": {"Al": 26, "Mg": 18, "O": 57}, "density_g_per_cm3": 3.053, "youngs_modulus_gpa": 144.163, "mean_coordination": 4.636, "mean_bond_length_angstrom": 1.903, "formation_energy_ev_per_atom": -3.115, "static_dielectric_constant": 9.216, "refractive_index": 1.667, "tauc_gap_ev": 5.027, "bulk_modulus_gpa": 103.355, "shear_modulus_gpa": 56.868, "electronic_dielectric_constant": 2.735, "hse06_gap_between_levels_at_gamma_ev": 5.018, "failures": [], "structure_from_the_learned_potential": {"cubic_cell_side_angstrom": 10.396, "positions_angstrom": {"Al": [[9.699, 3.97, 6.542], [9.057, 8.182, 2.879], [1.321, 8.076, 7.402], [6.864, 5.484, 6.23], [7.726, 7.375, 0.877], [5.402, 9.215, 2.433], [1.689, 9.846, 4.976], [1.593, 7.37, 3.259], [2.12, 2.626, 8.202], [5.754, 6.031, 9.397], [9.154, 3.202, 1.797], [9.238, 5.617, 3.832], [7.599, 0.873, 2.5], [7.209, 3.435, 7.727], [8.731, 10.036, 4.811], [6.534, 8.243, 7.72], [2.461, 9.846, 1.8], [1.283, 0.227, 9.176], [1.454, 5.287, 8.554], [4.873, 9.953, 5.421], [0.561, 1.848, 4.045], [3.68, 4.188, 0.095], [4.943, 1.8, 9.113], [9.057, 9.366, 8.259], [3.643, 2.323, 4.818], [1.758, 2.252, 1.185]], "Mg": [[6.549, 2.675, 4.36], [1.697, 5.265, 5.707], [8.944, 5.161, 9.446], [0.915, 5.25, 1.344], [10.095, 1.268, 6.612], [4.502, 4.151, 6.996], [6.954, 0.87, 6.684], [4.668, 1.971, 1.924], [6.645, 6.99, 3.941], [4.096, 7.423, 4.881], [8.584, 1.821, 9.47], [0.716, 7.803, 0.037], [3.935, 6.942, 1.527], [6.528, 10.059, 10.362], [4.217, 4.975, 4.102], [9.345, 7.364, 6.105], [9.647, 10.161, 0.897], [4.1, 9.182, 8.439]], "O": [[2.217, 1.313, 4.515], [4.804, 0.144, 9.598], [2.134, 9.075, 8.61], [9.854, 0.194, 9.238], [7.416, 7.126, 6.767], [5.721, 9.608, 6.93], [2.352, 3.912, 1.269], [1.771, 9.148, 3.298], [7.8, 2.624, 2.727], [7.976, 6.776, 2.513], [2.891, 1.138, 1.889], [6.642, 1.907, 8.515], [4.943, 1.275, 5.365], [1.907, 6.943, 1.552], [5.142, 5.902, 5.759], [3.888, 8.893, 1.653], [4.904, 6.526, 3.123], [4.718, 2.797, 0.168], [9.872, 4.618, 2.526], [7.667, 5.405, 4.635], [10.31, 7.057, 3.405], [1.963, 6.446, 7.37], [7.48, 0.868, 4.638], [7.51, 9.054, 8.955], [8.702, 10.127, 6.698], [3.866, 2.349, 7.845], [8.421, 8.317, 4.586], [3.293, 9.221, 5.644], [3.139, 3.861, 5.555], [2.53, 6.356, 4.315], [1.214, 9.78, 0.544], [0.427, 5.831, 9.862], [1.38, 1.105, 7.548], [9.073, 3.455, 0.065], [8.871, 9.995, 2.808], [4.676, 3.11, 3.525], [1.687, 1.88, 9.861], [0.265, 2.079, 2.234], [8.382, 4.839, 7.508], [6.444, 3.558, 6.134], [4.538, 5.688, 0.218], [0.788, 8.528, 5.829], [5.876, 0.503, 2.281], [7.404, 6.224, 10.038], [10.243, 2.87, 5.238], [0.822, 3.936, 7.571], [0.012, 0.324, 4.789], [5.204, 7.524, 8.618], [5.923, 4.66, 8.317], [2.817, 4.297, 8.967], [7.998, 0.816, 0.697], [10.104, 5.49, 5.517], [9.343, 8.184, 0.937], [5.494, 8.842, 4.167], [10.078, 7.954, 8.139], [8.797, 2.472, 7.448], [6.472, 8.527, 1.221]]}}, "structure_relaxed_by_dft": {"cubic_cell_side_angstrom": 10.371, "positions_angstrom": {"Al": [[9.676, 3.971, 6.526], [9.022, 8.166, 2.897], [1.321, 8.08, 7.359], [6.84, 5.443, 6.309], [7.71, 7.291, 0.925], [5.398, 9.162, 2.453], [1.649, 9.822, 4.952], [1.573, 7.351, 3.245], [2.125, 2.623, 8.177], [5.753, 6.02, 9.372], [9.175, 3.199, 1.736], [9.186, 5.594, 3.8], [7.575, 0.913, 2.563], [7.235, 3.409, 7.752], [8.674, 10.038, 4.802], [6.517, 8.247, 7.696], [2.466, 9.828, 1.796], [1.277, 0.238, 9.156], [1.485, 5.298, 8.513], [4.786, 9.86, 5.445], [0.567, 1.851, 4.036], [3.681, 4.177, 0.107], [4.95, 1.782, 9.122], [9.005, 9.37, 8.215], [3.676, 2.285, 4.793], [1.779, 2.241, 1.19]], "Mg": [[6.775, 3.139, 4.244], [1.664, 5.22, 5.693], [8.958, 5.17, 9.403], [0.926, 5.241, 1.319], [10.045, 1.272, 6.594], [4.507, 4.089, 6.956], [6.713, 1.067, 6.462], [4.711, 1.961, 1.937], [6.596, 6.908, 4.003], [4.051, 7.351, 4.888], [8.581, 1.798, 9.446], [0.707, 7.794, 0.036], [3.926, 6.919, 1.524], [6.53, 10.023, 0.023], [4.156, 4.936, 4.066], [9.337, 7.382, 6.088], [9.609, 10.12, 0.909], [4.099, 9.163, 8.453]], "O": [[2.217, 1.299, 4.494], [4.805, 0.134, 9.618], [2.125, 9.061, 8.593], [9.832, 0.184, 9.212], [7.373, 7.118, 6.71], [5.66, 9.584, 6.937], [2.367, 3.908, 1.294], [1.754, 9.126, 3.28], [7.786, 2.687, 2.627], [7.958, 6.701, 2.578], [2.923, 1.14, 1.885], [6.643, 1.916, 8.535], [4.87, 1.191, 5.414], [1.898, 6.93, 1.539], [5.145, 5.82, 5.722], [3.884, 8.858, 1.666], [4.883, 6.481, 3.12], [4.735, 2.804, 0.185], [9.867, 4.615, 2.495], [7.596, 5.185, 4.623], [10.272, 7.042, 3.417], [1.972, 6.455, 7.32], [7.488, 0.963, 4.533], [7.487, 9.017, 8.954], [8.612, 10.15, 6.668], [3.877, 2.343, 7.855], [8.359, 8.303, 4.585], [3.217, 9.121, 5.644], [3.132, 3.822, 5.522], [2.494, 6.301, 4.29], [1.207, 9.764, 0.547], [0.449, 5.838, 9.818], [1.367, 1.112, 7.526], [9.115, 3.458, 0.009], [8.848, 9.966, 2.81], [4.744, 3.101, 3.542], [1.692, 1.886, 9.841], [0.281, 2.079, 2.224], [8.357, 4.852, 7.475], [6.439, 3.395, 6.17], [4.541, 5.672, 0.215], [0.731, 8.52, 5.8], [5.879, 0.462, 2.249], [7.394, 6.157, 10.044], [10.199, 2.889, 5.202], [0.858, 3.963, 7.506], [10.363, 0.341, 4.781], [5.2, 7.505, 8.603], [5.946, 4.715, 8.204], [2.819, 4.292, 8.957], [8.0, 0.831, 0.72], [10.039, 5.497, 5.496], [9.311, 8.126, 0.968], [5.45, 8.786, 4.191], [10.04, 7.956, 8.093], [8.835, 2.512, 7.473], [6.471, 8.453, 1.256]]}}, "run_times": ["melt and quench on the learned potential PET-MAD-S 1.6 (with VASP's single points, to correct its pressure), 6 runs (101 atoms): 5,488 to 11,635 s each on 4 vCPUs (AMD EPYC).", "r²SCAN+rVV10 relaxation in VASP, 6 runs (101 atoms): 235 to 512 s each on 16 vCPUs (AMD EPYC, Intel Xeon).", "r²SCAN response to a field in VASP, 4 runs (101 atoms): 535 to 1,122 s each on 16 vCPUs (AMD EPYC).", "r²SCAN+rVV10 force constants in VASP, 4 runs (101 atoms): 511 to 988 s each on 16 vCPUs (AMD EPYC, Intel Xeon).", "r²SCAN+rVV10 elastic constants in VASP, 6 runs (101 atoms): 589 to 1,184 s each on 16 vCPUs (AMD EPYC, Intel Xeon).", "HSE06 levels in VASP, 4 runs (101 atoms): 113 to 137 s each on 16 vCPUs (AMD EPYC).", "r²SCAN optical spectrum in VASP, 4 runs (101 atoms): 352 to 427 s each on 16 vCPUs (AMD EPYC, Intel Xeon)."]}